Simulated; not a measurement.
{"formula": "Mg3PdIn3Ge2", "space_group": "P-62m", "property": "optical response and colour of a metal", "method": {"name": "r²SCAN", "program": "dft", "known_error": "In our tests on 21 metals, its reflectance near 633 nm missed the measured one by 4 percentage points in the median, but by 19 to 28 in copper, TiN and AuAl₂, and in an earlier test by 38 in VN."}, "notes": ["The spectrum is that of independent particles, without local fields or spin–orbit coupling. The free electrons' damping isn't calculated, but taken as 0.1 eV. The transitions between bands are smeared by 0.1 eV, and their lifetimes, which would smooth peaks and dips, are left out.", "A reflectance is a flat surface's at normal incidence, and the colour is that of its mirror reflection in daylight. They and ε are means over polarisations. The film is free-standing and has that mean ε, and the sunlight is AM1.5G. The sphere is far smaller than the wavelength, and a value for a range is a mean over photon energy. The dip is the lowest clear local minimum from 390 to 750 nm, and its place is only rough.", "The lowest plasmon is taken as the first energy at which ε₁ rises through zero with an ε₂ under 2, or under 5 if that zero is sharp. The strongest peak of energy loss can lie far higher. Over 8 eV ε₁ often grazes zero, so the plasmon can be many eV wide, and another zero could have counted. Its energy hasn't been tested against measurement."], "values": {"unscreened_plasma_energy_of_free_electrons_eV": 4.17, "least_unscreened_plasma_energy_over_polarisations_eV": 3.47, "polarisation_of_plasmon_and_onset": "along c", "lowest_plasmon_eV": 13.36, "interband_onset_eV": null, "reflectance_percent": {"450 nm": 62, "550 nm": 59, "633 nm": 67, "650 nm": 68}, "permittivity_at_633_nm": {"ε1": -6.2, "ε2": 36}, "dip_in_reflectance": {"wavelength_nm": 530, "reflectance_percent": 59}, "interband_ε2": {"0.5 eV": 10, "0.75 eV": 39, "1 eV": 29, "1.25 eV": 41, "1.5 eV": 50, "2 eV": 34, "3 eV": 21, "5 eV": 5.2}, "plasmonic_quality_−ε1/ε2_at_633_nm": 0.17, "colour_CIELAB": {"L*": 83, "a*": 5, "b*": -1, "C*": 6}, "sunlight_absorbed_by_an_opaque_piece_percent": 36, "daylight_through_a_10_nm_film_percent": 13, "width_of_hyperbolic_range_eV": 0.0, "absorption_of_a_small_sphere_in_water_um2_per_um3": {"400 to 700 nm": 10, "700 to 1350 nm": 2.7}, "mean_interband_ε2_from_800_to_2500_nm": 35}, "structure": {"cell": {"a": 7.21, "c": 4.101}, "sites": [["Mg", "3f", 0.3927, 0, 0], ["Pd", "1a", 0, 0, 0], ["In", "3g", 0.7441, 0, 0.5], ["Ge", "2d", "1/3", "2/3", 0.5]], "relaxed_in": "r²SCAN", "starting_structure": "a guess, made by putting other elements into a known structure and scaling its cell"}, "ground_state": {"method": "r²SCAN", "program": "dft", "energy_above_hull_meV_per_atom": 101, "magnetic_order": "none"}, "notes_on_the_results": {"notes": ["The free electrons' plasma energy is 4.17 eV (3.5 across c and 5.3 along c). The plasmon is given for light polarised along c, where the crystal conducts best. That polarisation's ε₁ first rises through zero at 2.35 eV, but with an ε₂ of 8.7 that is too damped to count as a plasmon. The lowest zero that is sharp, or has little loss, is the plasmon at 13.36 eV.", "Up to 8 eV, the mean ε₂ of the transitions between bands has a local peak of 50 at 1.5 eV. For light polarised along c, the ε₂ of the transitions between bands is already over 1 at 0.3 eV, the lowest energy that is looked at, so no onset is given. A clear window, in which it stays under 1 just above the plasmon, is looked for only where the plasmon lies under 5 eV.", "Between 0.5 and 5 eV, a small sphere of it in water absorbs with its most prominent peak at 2.25 eV, where its cross-section for each volume is 13 μm² per μm³ and ε is −2.6 + 8.7i for the polarisation that absorbs most. By 5 eV that cross-section has risen further, to 77. The sphere's plasmon needs ε₁ near −3.5 and a small ε₂.", "From 0.47 eV to 1.84 eV, ε₁ is negative for one polarisation and positive for another, and that is the widest of several such stretches. But to count as hyperbolic it has to be larger in size than ε₂ in both, and no such range is 0.05 eV wide. Within that stretch it comes nearest at 0.55 eV, where ε is 19 + 19i across c and −35 + 33i along c."]}, "run_times": {"this_property": ["r²SCAN single point with independent-particle optics (9 atoms, 396 k-points, 117 bands, k·p interpolation between the k-points): 98 s on 4 vCPUs (Intel Xeon)."]}}